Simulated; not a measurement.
{"material": "amorphous Nb₆₃Si₂₄La₁₃ oxide", "nominal_atomic_percent": {"La": 4.0, "Nb": 19.38, "O": 69.23, "Si": 7.38}, "how_its_cells_were_made": "The learned potential PET-MAD-S 1.6 cooled 6 melts of about 102 atoms (starting temperature 3000 to 3900 K) at 66 to 85 K/ps, with its pressure corrected to DFT's, to 45% of their starting temperature, and then to 300 K in a few ps. VASP, in r²SCAN+rVV10 without spin, then relaxed each glass's atoms and volume at 0 K. Springs kept the hot anions from pairing. So fast a quench leaves more disorder than a real glass has, and the composition may really crystallise or unmix.", "cell": "Number 2 of 6. One cell's values scatter about the glass's.", "atoms_in_the_cell": {"La": 4, "Nb": 20, "O": 72, "Si": 8}, "structure": {"method": "A learned potential's quench, last relaxed in r²SCAN+rVV10 by our DFT code.", "cubic_cell_side_angstrom": 11.539, "positions_angstrom": {"La": [[3.36, 11.48, 2.27], [3.4, 6.13, 10.64], [0.12, 9.69, 6.62], [7.47, 7.01, 10.86]], "Nb": [[10.68, 1.77, 6.15], [9.54, 10.52, 10.06], [9.66, 5.16, 5.42], [4.73, 5.45, 1.99], [4.88, 7.62, 7.67], [11.5, 8.23, 10.26], [7.95, 8.5, 6.01], [1.01, 6.19, 7.35], [7.41, 0.72, 1.24], [7.76, 0.6, 6.94], [0.13, 5.45, 2.41], [2.65, 4.29, 4.64], [4.29, 10.64, 6.22], [6.35, 10.14, 9.11], [2.34, 2.98, 0.71], [9.34, 11.3, 4.41], [8.16, 4.51, 2.16], [2.11, 8.36, 1.59], [7.26, 5.4, 7.42], [2.91, 7.94, 5.22]], "O": [[1.11, 4.32, 3.7], [6.36, 4.25, 2.25], [8.07, 11.22, 8.64], [3.13, 7.08, 7.4], [4.64, 9.47, 8.37], [0.8, 7.71, 8.58], [10.35, 6.98, 10.59], [8.11, 6.18, 8.79], [5.22, 6.88, 9.33], [1.56, 2.77, 10.51], [8.38, 2.59, 1.03], [2.63, 8.59, 3.52], [8.21, 0.24, 2.86], [5.57, 6.75, 3.12], [8.07, 4.82, 0.01], [3.52, 1.11, 0.1], [4.39, 11.25, 4.55], [3.2, 6.56, 1.52], [10.44, 0.68, 9.81], [0.57, 7.25, 2.04], [3.84, 4.15, 3.17], [7.87, 10.5, 5.57], [8.02, 6.45, 2.19], [2.48, 9.77, 6.13], [7.38, 2.71, 9.98], [4.68, 8.65, 5.76], [1.25, 4.49, 1.12], [10.56, 9.61, 11.36], [1.57, 5.03, 9.05], [6.02, 11.08, 7.14], [4.01, 9.18, 1.25], [5.87, 10.94, 1.38], [10.81, 5.81, 6.97], [10.44, 9.93, 4.28], [7.52, 8.34, 4.07], [5.97, 4.33, 8.38], [9.97, 11.42, 6.5], [0.94, 1.14, 6.54], [10.16, 4.81, 1.69], [6.7, 8.49, 1.52], [6.88, 8.61, 7.59], [2.93, 2.54, 5.42], [8.45, 1.51, 5.47], [8.36, 4.16, 6.66], [4.83, 2.45, 9.72], [10.71, 1.13, 4.37], [9.59, 8.6, 6.59], [1.84, 4.84, 6.36], [5.47, 6.04, 0.34], [11.53, 2.86, 8.46], [5.95, 1.79, 0.56], [9.82, 3.17, 10.34], [5.63, 0.07, 10.07], [10.74, 9.62, 8.89], [1.1, 7.51, 5.84], [5.75, 9.13, 10.79], [3.43, 0.54, 7.12], [8.31, 6.51, 5.86], [1.59, 10.09, 1.6], [1.7, 7.93, 11.2], [8.36, 11.49, 11.5], [3.83, 4.08, 0.49], [2.14, 1.9, 2.17], [10.74, 3.53, 5.67], [8.04, 9.26, 9.95], [8.66, 4.25, 3.91], [3.28, 6.16, 4.75], [9.36, 1.94, 7.8], [2.51, 2.76, 8.03], [10.69, 5.95, 4.1], [5.82, 6.38, 6.57], [6.57, 1.93, 7.63]], "Si": [[5.55, 9.43, 0.83], [6.17, 2.83, 8.9], [8.4, 3.33, 11.07], [10.23, 2.15, 9.16], [2.45, 1.76, 6.77], [6.97, 7.53, 2.83], [1.42, 3.4, 9.03], [4.93, 1.33, 10.9]]}}, "density": {"method": "The volume that VASP's r²SCAN+rVV10 gave after the learned potential's quench.", "known_error": "It was 4% from the measured density (root mean square) in 45 oxide glasses and dense films.", "g_per_cm3": 4.1}, "thermal_conductivity": {"method": "Calculated by the harmonic theory of Allen and Feldman, in r²SCAN+rVV10 without spin, by our plane-wave PAW DFT code. That relaxed the cell's atoms again at its volume, to 0.003 eV/Å, and found its force constants by perturbation theory, at 500 eV and Γ. They were interpolated to 4×4×4 wavevectors, with the long-ranged forces of the Born charges. A mode's diffusivity sums its couplings to the others by the heat flux, and we gave that sum's delta function a Gaussian's standard deviation of 1.1 meV, which is four spacings of the lower half of the modes. The modes have Bose–Einstein statistics, and the structure is frozen at every temperature. Anharmonicity, the long free paths of sound waves, any electrons' heat and a film's interfaces are left out.", "known_error": "It usually reads low, and it failed its check on films. For about 55 bulk oxide glasses at room temperature, it gave a median 0.8 of the measured value, and 0.65 to 1.1 for eight in ten. About a quarter of those were measured as diffusivities, which we multiplied by our own heat capacities. For 19 oxide and nitride films the median was 0.8 too, but that range was 0.5 to 1.6, and it predicted the changes between one laboratory's films no better than assuming none. In–Zn and In–Ga–Zn oxides read 0.45 to 0.75, and no oxide of Hf or Zr could be checked. Other temperatures are nearly unchecked, and the cold values can be much lower still, as Si₃N₄'s was at 100 K.", "at_300_k_w_per_m_k": 0.669, "along_x_y_and_z_at_300_k_w_per_m_k": [0.632, 0.675, 0.701], "by_temperature_w_per_m_k": {"100 K": 0.336, "150 K": 0.461, "200 K": 0.552, "250 K": 0.619, "300 K": 0.669, "400 K": 0.736, "500 K": 0.776, "600 K": 0.801}}, "dielectric_response": {"method": "Perturbation theory in r²SCAN+rVV10 by our DFT code, on a shifted 2×2×2 mesh, with the ions' part from the harmonic modes at Γ. One soft mode can dominate that part in a cell.", "known_error": "These weren't themselves checked against measurements. In 356 oxide cells both constants were a median 2% above those of a method in VASP, whose static constant erred by about 25% against measured oxides. That one was 1.6 to 1.8 times too high for five of nine films with much La or Zr, and only 0.4 to 0.6 of the four highest measured constants, those of Nb₂O₅, SrTa₂O₆, LaLuO₃ and a bismuth borate.", "electronic_dielectric_constant": 3.81, "static_dielectric_constant": 17.9, "mean_born_charges_e": {"La": 4.39, "Nb": 5.8, "O": -2.28, "Si": 3.8}}, "run_times": ["r²SCAN+rVV10 relaxation, perturbation theory with a field and Allen–Feldman sums in our DFT code (104 atoms): 774 s on 16 vCPUs (AMD EPYC)."]}